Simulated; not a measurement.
{"material": "P6₃/mmc Sr(0001) on Fm-3m Rh(111)", "family": "joints between two conductors", "design": {"substrate": "Rh", "film": "Sr", "fit": 1}, "method": "One abrupt interface between two stoichiometric slabs in vacuum, at 0 K, with the film strained to the substrate. Indices are on the axes of each space group's standard setting. Each crystal was relaxed beforehand in r²SCAN+rVV10 in VASP. The learned potential PET-MAD ranked its faces and endings, and with D3 chose the arrangement, and but for magnetic metals and some other magnets set the film's thinning and inner displacements and each slab's far face, which DFT holds as they are. r²SCAN+rVV10 in our DFT code (PAW, 480 eV, dipole correction) relaxed up to 6 Å on each side of the interface, and the same atoms of each slab alone, for up to three pairs of endings. The values are those of the pair with the highest work of separation less the cost of its two cuts, which is the potential's less what the bare slabs gain in DFT.", "check_against_measurements": {"summary": "The works were compared with published values for 30 pairs. The 6 pairs of solid elements, whose values rest on estimated surface energies, were 0.27 J/m² off (root mean square), but the 24 of a metal on a carbide, nitride or boride, mostly measured as liquid drops and then raised by 28% (the median by which the solid metals' calculated surface energies exceed their liquids' measured surface tensions), were 1.3 J/m² too high on average, and their differences hardly beat predicting none (1.15 against 1.26 J/m²). The work functions of 41 faces, nearly all of elements, were 0.31 eV off, and 0.11 eV too low on average. Works between other compounds, and the distance, are unchecked. About a fifth of the library was added after this comparison: most of its magnets, ordered alloys and semimetals, every crystal of over 24 atoms, and those with Pr, Nd or a noble gas.", "properties": {"work of separation": {"bar": "missed, with an error in a change of 1.18 J/m², against a bar of 0.45 and 1.44 for predicting no change", "least_change_taken_as_resolved": "1.45 J/m²"}, "contact potential": {"bar": "missed, with an error in a change of 0.41 eV, against a bar of 0.30 and 0.82 for predicting no change", "least_change_taken_as_resolved": "0.45 eV"}}}, "warnings": ["Nothing tests how far the two crystals would react in time, or whether this interface could be grown. Other faces, endings or oxygen contents can give very different values."], "substrate": {"formula": "Rh", "space_group": "Fm-3m", "lattice_lengths_A": [3.795, 3.795, 3.795], "face": "(111)", "cells_in_the_ending": 1, "outer_planes_before_relaxing": "Rh, Rh at 2.2 Å", "bare_work_function_eV": 5.22}, "film": {"formula": "Sr", "space_group": "P6_3/mmc", "lattice_lengths_A": [4.275, 4.275, 7.102], "face": "(0001)", "cells_in_the_ending": 1, "outer_planes_before_relaxing": "Sr, Sr at 3.6 Å", "note": "The lattice lengths are the unstrained crystal's, and the bare levels the strained film's.", "bare_work_function_eV": 2.96}, "fit": "3 cells of Sr(0001) on 7 of Rh(111), with [01-10] along [2-31], in 43.6 Å² and 54 atoms; the film is strained by −4.1% and −4.1% in the plane and +0.1% along its normal", "values": {"work_of_separation_J_per_m2": 2.91, "shortest_distance_across_A": 2.67, "contact_potential_eV": -2.26}, "standard_errors": {}, "definitions": {"work_of_separation_J_per_m2": "The energy to part the interface into two relaxed slabs, with the film still strained.", "shortest_distance_across_A": "The shortest distance between an atom of the substrate and one of the film.", "contact_potential_eV": "The film's work function less the substrate's, on the bare faces that join."}, "search": ["the learned potential PET-MAD, with D3's dispersion, relaxed 32 placings, and has a work of separation of 2.82 J/m² for this one", "Sr ends, before relaxing and in one cell of its face, in Sr, Sr at 3.6 Å"], "other_endings": [], "bonding": "shortest distance across 2.67 Å (Sr–Rh, the film's atom first); contacts within 1.17 times their covalent radii and 0.7 Å of both atoms' shortest: Sr–Rh 16.0 per nm² at 2.67–3.09 Å", "structure": {"cell_A": [[-1.342, 6.971, 0.0], [-5.366, -4.647, 0.0], [0.0, 0.0, 38.4]], "symbols": "Rh Rh Rh Rh Rh Rh Rh Rh Rh Rh Rh Rh Rh Rh Rh Rh Rh Rh Rh Rh Rh Rh Rh Rh Rh Rh Rh Rh Rh Rh Rh Rh Rh Rh Rh Rh Rh Rh Rh Rh Rh Rh Sr Sr Sr Sr Sr Sr Sr Sr Sr Sr Sr Sr", "substrate_atoms": 42, "positions_from_the_learned_potential_A": [[-2.68, -1.55, 7.2], [-4.02, -0.78, 9.33], [-4.02, -2.32, 11.5], [-2.67, -1.54, 13.71], [-4.01, -0.77, 15.87], [-4.05, -2.35, 18.01], [-4.02, 0.77, 7.2], [-5.37, 1.55, 9.33], [-5.36, 0.0, 11.5], [-4.03, 0.78, 13.69], [-5.36, 1.56, 15.9], [-5.35, -0.04, 18.02], [-1.34, 0.77, 7.2], [-2.68, 1.55, 9.33], [-2.68, 0.0, 11.5], [-1.34, 0.77, 13.7], [-2.7, 1.55, 15.84], [-2.69, 0.03, 18.08], [-2.68, 3.1, 7.2], [-4.02, 3.87, 9.33], [-4.02, 2.33, 11.5], [-2.68, 3.1, 13.69], [-4.01, 3.88, 15.89], [-3.99, 2.35, 18.11], [-5.36, 3.1, 7.2], [-5.37, -3.1, 9.33], [-6.7, 2.33, 11.5], [-5.35, 3.1, 13.69], [-5.35, -3.11, 15.82], [-0.02, 0.03, 18.07], [-5.36, -1.55, 7.2], [-1.34, 3.87, 9.33], [-1.34, 2.33, 11.5], [-5.36, -1.54, 13.69], [-1.33, 3.9, 15.81], [-1.34, 2.34, 17.88], [-1.34, 5.42, 7.2], [-1.34, -0.78, 9.33], [-2.68, 4.65, 11.5], [-1.34, 5.44, 13.69], [-1.34, -0.77, 15.9], [-2.62, 4.64, 18.05], [-0.99, -0.27, 31.2], [-2.78, -1.82, 27.73], [-0.99, -0.27, 24.23], [-2.76, -1.82, 20.55], [-3.67, 2.83, 31.2], [-5.47, 1.28, 27.73], [-3.67, 2.82, 24.23], [-5.45, 1.29, 20.56], [-5.01, -1.04, 31.2], [-1.44, 2.05, 27.73], [-5.01, -1.05, 24.23], [-1.43, 2.04, 20.53]], "relaxed_positions_A": [[-2.68, -1.55, 7.2], [-4.02, -0.78, 9.33], [-4.02, -2.32, 11.5], [-2.67, -1.55, 13.71], [-4.01, -0.77, 15.89], [-4.04, -2.34, 18.05], [-4.02, 0.77, 7.2], [-5.37, 1.55, 9.33], [-5.36, 0.0, 11.5], [-4.02, 0.78, 13.7], [-5.36, 1.55, 15.91], [-5.35, -0.05, 18.04], [-1.34, 0.77, 7.2], [-2.68, 1.55, 9.33], [-2.68, 0.0, 11.5], [-1.33, 0.77, 13.7], [-2.69, 1.54, 15.85], [-2.68, 0.02, 18.1], [-2.68, 3.1, 7.2], [-4.02, 3.87, 9.33], [-4.02, 2.33, 11.5], [-2.68, 3.1, 13.7], [-4.01, 3.87, 15.9], [-3.99, 2.35, 18.1], [-5.36, 3.1, 7.2], [-5.37, -3.1, 9.33], [-6.7, 2.33, 11.5], [-5.35, 3.1, 13.7], [-5.35, -3.11, 15.84], [-0.02, 0.02, 18.08], [-5.36, -1.55, 7.2], [-1.34, 3.87, 9.33], [-1.34, 2.33, 11.5], [-5.36, -1.54, 13.69], [-1.33, 3.89, 15.83], [-1.33, 2.33, 17.92], [-1.34, 5.42, 7.2], [-1.34, -0.78, 9.33], [-2.68, 4.65, 11.5], [-1.33, 5.43, 13.7], [-1.34, -0.77, 15.91], [-2.63, 4.64, 18.07], [-0.99, -0.25, 31.34], [-2.78, -1.8, 27.87], [-0.98, -0.25, 24.3], [-2.74, -1.79, 20.6], [-3.67, 2.84, 31.34], [-5.47, 1.3, 27.87], [-3.66, 2.84, 24.3], [-5.42, 1.33, 20.58], [-5.02, -1.03, 31.34], [-1.44, 2.07, 27.87], [-5.01, -1.03, 24.29], [-1.43, 2.07, 20.58]], "largest_force_eV_per_A": 0.019}, "run_times": ["structure search with the learned potential PET-MAD and D3 (54 atoms): 76 s on 16 vCPUs (AMD EPYC).", "r²SCAN+rVV10 relaxation of a slab in our DFT code, 2 runs (42 to 54 atoms): 43 to 188 s each on 16 vCPUs (Intel Xeon).", "r²SCAN+rVV10 single point of a slab in our DFT code, 2 runs (42 to 54 atoms): 155 to 214 s each on 16 vCPUs (Intel Xeon).", "r²SCAN+rVV10 relaxation of a slab in our DFT code (12 atoms): 70 s on 16 vCPUs (Intel Xeon).", "r²SCAN+rVV10 single point of a slab in our DFT code (12 atoms): 36 s on 16 vCPUs (Intel Xeon)."]}